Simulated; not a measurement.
{"formula": "CaPdGa5", "space_group": "P4/mmm", "property": "orbital make-up of the electronic states", "method": {"name": "r²SCAN, with Löwdin's projections of the states", "program": "our DFT code", "known_error": "In our tests on 61 crystals, our DFT code and VASP agreed within 0.05 eV on a centre and 1 point on a share nine times in ten, but another choice of orbitals often changes a share by 10 to 60% of itself, and typically moves a centre by 0.1 eV, or by 0.3 for an early metal's d and 0.7 for a metal's p."}, "notes": ["Our DFT code projects the states on free atoms' orbitals, made orthogonal by Löwdin's method, and our own script averages over energy, so counts and shares are approximate.", "A shell's centre is the mean energy of the middle 80% of its filled states, over all its element's atoms, and its marks are the means around their 10% and 90% points. Its count includes its share of the bonds, so a formally empty shell has one too.", "Energies are from the Fermi level, and states are counted down to −12 eV, or −17 for Ga 4s and Ga 4p. A shell may have gaps between its marks, so its centre is a mean and needn't be a level. Weight in a distant band can pull a mark far out, and the centre too.", "Densities of states are of both spins, and are converged to about 5%, except beside narrow peaks and in dips. Those at the Fermi level are averaged over about 0.1 eV, so beside a steep edge they take in its tail.", "The rest of the states lies in shells that aren't named, such as most elements' outer s, or in no orbital, as between the atoms. Most metals' empty p shells aren't projected on, so their neighbours' counts and shares take in part of that weight.", "The empty d shell of Ca is projected on for the shares, and not for the counts.", "The d shell of Ca is wide enough to take in part of the neighbours' states, so its weight at the Fermi level can be too high."], "structure": {"cell": {"a": 4.37, "c": 6.786}, "sites": [["Ca", "1a", 0, 0, 0], ["Pd", "1b", 0, 0, 0.5], ["Ga", "1c", 0.5, 0.5, 0], ["Ga", "4i", 0, 0.5, 0.2981]], "relaxed_in": "r²SCAN", "starting_structure": "a calculated one from the Alexandria database"}, "values": {"filled_shells": {"Pd 4d": {"electrons_per_atom": 9.2, "centre_eV": -4.25, "lower_mark_eV": -5.9, "upper_mark_eV": -2.6}, "Ga 4s": {"electrons_per_atom": 1.2, "centre_eV": -6.15, "lower_mark_eV": -9.2, "upper_mark_eV": -1.8}, "Ga 4p": {"electrons_per_atom": 2.1, "centre_eV": -3.37, "lower_mark_eV": -7.9, "upper_mark_eV": -0.7}}, "states_at_the_fermi_level_per_eV_per_atom": 0.3, "mean_states_per_eV_per_atom_in_ranges_from_the_fermi_level": {"−1.5 to 0 eV": 0.35, "−0.3 to 0 eV": 0.31, "0 to 0.3 eV": 0.28, "0 to 1.5 eV": 0.35}, "shares_at_the_fermi_level_percent": {"Ga 4p": 60, "Ga 4s": 17, "Ca 3d": 12, "Pd 4d": 8, "the rest": 3}, "states_at_the_fermi_level_per_eV_per_atom_of_its_element": {"Ca 3d": 0.24, "Pd 4d": 0.16, "Ga 4s": 0.072, "Ga 4p": 0.25}}, "ground_state": {"method": "r²SCAN", "program": "our DFT code", "energy_above_hull_meV_per_atom": 87, "magnetic_order": "none"}, "notes_on_the_results": {"notes": ["Within 1.5 eV of the Fermi level the density of states, per eV and atom and averaged over about 0.1 eV, is highest (0.46) at +1.05 eV. Within 1.5 eV of the Fermi level it is lowest (0.24) at the upper end of that range."]}, "run_times": {"this_property": ["Our DFT code, r²SCAN single point with density of states, 2 runs (7 atoms, 384 k-points, 2,250-point k-mesh for the density of states): 37 to 39 s each on 4 vCPUs (AMD EPYC).", "Of these, the runs added for the analysis of the shells (methods run: r²SCAN) used 2.5 vCPU-minutes.", "Of these, the runs added for the analysis of the Fermi level (methods run: r²SCAN) used 2.6 vCPU-minutes.", "A calculation may also rest on runs that weren't added for it."]}}